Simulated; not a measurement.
{"formula": "Li4Sn3S8", "space_group": "R-3m", "property": "effective masses", "method": {"name": "r²SCAN without spin–orbit coupling or phonons, as the bare bands' conductivity masses, averaged over each edge's carriers at 300 K", "program": "The DFT code and BoltzTraP2 26.3.1", "known_error": "In our tests against HSE06 with spin–orbit coupling, r²SCAN's mean masses were 8% off for the electrons of 12 semiconductors and 13% off for the holes of nine, which were mostly too light."}, "notes": ["A carrier's mass is the harmonic mean over directions.", "The distance to the next band is the least at one k-point, among the states within 0.1 eV of the edge.", "Coordinates of k are in the reciprocal axes of the conventional cell.", "The remaining notes are on the crystal's structure and ground state.", "The gap in r²SCAN is typically 20 to 30% too narrow, by our tests."], "values": {"electron_mass_mₑ": 0.46, "electron_masses_by_direction_mₑ": {"in the ab plane": 0.43, "along c": 0.54}, "electron_density_of_states_mass_mₑ": 0.74, "effective_density_of_conduction_states_at_300_K_per_cm3": 1.6e+19, "conduction_bottom_at": "Γ", "distance_to_the_next_conduction_band_eV": 0.0, "hole_mass_mₑ": 1.5, "hole_masses_by_direction_mₑ": {"in the ab plane": 1.2, "along c": 2.5}, "hole_density_of_states_mass_mₑ": 6.6, "effective_density_of_valence_states_at_300_K_per_cm3": 4.2e+20, "valence_top_at": "near k = (0, 0.33, 0.67)", "distance_to_the_next_valence_band_eV": 0.0}, "structure": {"cell": {"a": 7.394, "c": 19.313}, "sites": [["Li", "3a", 0, 0, 0], ["Li", "3b", 0, 0, 0.5], ["Li", "6c", 0, 0, 0.3666], ["Sn", "9d", 0.5, 0, 0.5], ["S", "6c", 0, 0, 0.2422], ["S", "18h", 0.1605, 0.8395, 0.0911]], "relaxed_in": "r²SCAN", "starting_structure": "a calculated one from the Alexandria database"}, "ground_state": {"method": "r²SCAN", "program": "dft", "energy_above_hull_meV_per_atom": 13, "magnetic_order": "none"}, "notes_on_the_results": {"notes": ["Two bands meet at the conduction bottom, to within 5 meV."]}, "run_times": {"this_property": ["r²SCAN single point with band energies, 2 runs (15 atoms, 3×3×3 k-mesh): 9 s (bands at 1 k-point) and 13 s (bands at 32 k-points) on 4 vCPUs (Intel Xeon).", "r²SCAN single point with band energies, 5 runs (15 atoms, 3×3×3 k-mesh): from 9 s (bands at 193 k-points) to 12 s (bands at 320 k-points) on 16 vCPUs, summing to 53 s.", "BoltzTraP2, band interpolation and Boltzmann transport (15 atoms, 7 bands, 664 irreducible k-points): 23 s on 4 vCPUs (AMD EPYC).", "Together these used 17 vCPU-minutes."]}}